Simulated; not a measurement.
{"formula": "SrCaPbBr6", "space_group": "P4_2nm", "property": "Bader charges", "method": {"name": "r²SCAN+rVV10, with Bader's analysis of the density", "program": "our DFT code", "known_error": "In our tests on over 100 crystals, our DFT code's and VASP's mean charges of an element differed by 0.01 e in the median, and by about 0.3 e at most, in perchlorates, where our DFT code's match a calculation with all the electrons."}, "notes": ["A Bader charge is not an oxidation state: in a salt it's usually smaller, and in an alloy it also counts how the atoms share the space.", "Our own script averages the atoms' charges, and gives any maximum of the density on a bond between two like atoms of a non-metal or metalloid to those atoms.", "The values leave out spin–orbit coupling.", "The remaining notes are on the crystal's structure and ground state.", "Without spin–orbit coupling, the gap in r²SCAN+rVV10 of a halide of Tl or Pb is typically about 10% too narrow.", "With spin–orbit coupling a gap in r²SCAN+rVV10 is usually too narrow, so it needn't be nearer the real one than the gap without."], "values": {"mean_charges_e": {"Sr": 1.6, "Ca": 1.58, "Pb": 1.24, "Br": -0.74}, "mean_basin_volumes_Å3": {"Sr": 19.6, "Ca": 13.9, "Pb": 25.5, "Br": 43.8}}, "structure": {"cell": {"a": 6.951, "c": 13.547}, "sites": [["Sr", "2a", 0, 0, 0], ["Ca", "2a", 0, 0, 0.3338], ["Pb", "2a", 0, 0, 0.6673], ["Br", "4c", 0.1932, 0.1932, 0.4938], ["Br", "4c", 0.1943, 0.1943, 0.1739], ["Br", "4c", 0.2056, 0.2056, 0.8332]], "relaxed_in": "r²SCAN+rVV10", "starting_structure": "a calculated one from the Alexandria database"}, "ground_state": {"method": "r²SCAN+rVV10", "program": "our DFT code", "energy_above_hull_meV_per_atom": 45, "magnetic_order": "none"}, "run_times": {"this_property": ["Our DFT code, r²SCAN+rVV10 single point with Bader charges (18 atoms, 64 k-points): 62 s on 4 vCPUs (Intel Xeon)."]}}